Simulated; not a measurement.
{"formula": "Rb3Cu2HgF9", "space_group": "P-3m1", "property": "relaxed structure and formation energy", "method": {"name": "r²SCAN", "program": "dft", "known_error": "On oxides and halides in our tests, it missed measured formation enthalpies by 0.07 eV per atom and volumes by 1% on average. Its competing phases and elements may have used any of our builds. Put on one zero, their energies agreed within 0.13 meV per atom in nine of ten, but about one magnetic run in fifty ended in another state."}, "notes": ["A learned potential took the relaxation's first steps, and DFT finished it. No distortion of lower symmetry was looked for, except any that an order of spins or orbitals brings, so the crystal may be unstable against one.", "The values with spin–orbit coupling rest on a further run, with no atom moved and the spins started along c. All the others leave it out.", "The hull is built from a list of measured and predicted phases of these elements, in the same method. Most of those were relaxed by a learned potential and then loosely by DFT, which in a few left the potential's cell as it was.", "In our tests the cohesive energies of 22 transition metals missed by 0.4 eV per atom on average, and a compound carries its elements' errors in proportion.", "The states at the Fermi level are averaged over about 0.1 eV.", "A label such as Rb1 counts that element's sites, in the structure's order.", "The formation energy is relative to bcc Rb, fcc Cu, solid Hg and F₂ molecules.", "Our list of phases has no other structure of this formula, so none was compared.", "Without a U, r²SCAN can turn an insulating oxide or halide with moments into a metal.", "r²SCAN can give a metal moments that are too large, or that the real one lacks, and can choose the wrong order."], "caution": "Some of these results are doubtful; see the notes after them.", "structure": {"cell": {"a": 5.942, "c": 7.351}, "sites": [["Rb", "1a", 0, 0, 0], ["Rb", "2d", "1/3", "2/3", 0.332], ["Cu", "2d", "1/3", "2/3", 0.8506], ["Hg", "1b", 0, 0, 0.5], ["F", "3e", 0.5, 0, 0], ["F", "6i", 0.1773, 0.8227, 0.6874]], "relaxed_in": "r²SCAN", "before_relaxation": {"source": "a calculated one from the Alexandria database", "space_group": "P-3m1", "cell": {"a": 6.048, "c": 7.474}, "sites": [["Rb", "1a", 0, 0, 0], ["Rb", "2d", "1/3", "2/3", 0.3301], ["Cu", "2d", "1/3", "2/3", 0.8492], ["Hg", "1b", 0, 0, 0.5], ["F", "3e", 0.5, 0, 0], ["F", "6i", 0.1772, 0.8228, 0.6866]]}}, "values": {"formation_energy_eV_per_atom": -2.286, "energy_above_hull_meV_per_atom": 25, "cohesive_energy_eV_per_atom": 3.51, "band_gap_eV": 0.0, "states_at_fermi_level_per_eV_per_atom": 0.12, "unenhanced_sommerfeld_coefficient_mJ_per_K2_per_mol_of_atoms": 0.29, "density_g_per_cm3": 5.58, "volume_Å3_per_atom": 14.98, "magnetic_order": "ferromagnetic", "kind_of_order_is_decided_in_this_method": true, "net_moment_μB_per_formula_unit": 2.0, "formation_energy_with_spin_orbit_eV_per_atom": -2.283, "band_gap_with_spin_orbit_eV": 0.0, "states_at_fermi_level_with_spin_orbit_per_eV_per_atom": 0.13, "dimensions_of_bonding": 3, "is_polar": false, "nearest_neighbours_Å": {"Cu–F": 2.0, "Hg–F": 2.29, "Rb–F": 2.93}, "neighbours": {"Rb1": "12 F (6 at 2.93 and 6 at 2.97 Å) [RbF₁₂ cuboctahedron]", "Rb2": "12 F (9 at 2.98 and 3 at 3.07 Å) [RbF₁₂ cuboctahedron]", "Cu": "6 F (3 at 2.00 and 3 at 2.04 Å) [CuF₆ octahedron]", "Hg": "6 F at 2.29 Å [HgF₆ octahedron]", "F1": "2 Cu at 2.04 Å (180° apart) and 4 Rb (2 at 2.97 and 2 at 2.98 Å)", "F2": "1 Cu at 2.00 Å, 1 Hg at 2.29 Å (Cu–F–Hg 180°) and 4 Rb (1 at 2.93, 2 at 2.98 and 1 at 3.07 Å)"}, "shortest_distances_of_other_pairs_Å": {"Rb–Cu": 3.54, "Rb–Hg": 3.65}, "lowest_mixture_of_other_formulas": [{"formula": "RbCuF3", "space_group": "I4/mcm", "share_of_atoms": 0.667, "formation_energy_eV_per_atom": -2.38, "structure_is_from": "the Materials Project"}, {"formula": "RbHgF3", "space_group": "Pnma", "share_of_atoms": 0.333, "formation_energy_eV_per_atom": -2.174, "structure_is_by_analogy": true}], "energy_above_that_mixture_meV_per_atom": 25}, "notes_on_the_results": {"notes": ["Through its 6 F, Cu shares corners with 3 Cu (Cu–F–Cu 180°) and 3 Hg. Through its 6 F, Hg shares corners with 6 Cu. That count leaves out Rb.", "The RbHgF₃ in the mixture lies 11 meV per atom below a measured form, which is in space group Pm-3m (COD 1527534).", "The Cu ions lie on a symmetry axis and, by a rough count from the net moment, may have their d level partly filled, and no run started from a Jahn–Teller distortion that alternates from ion to ion. So r²SCAN could have missed a gap that needs such a distortion, or an order of the orbitals or charges.", "Its Fermi level lies about 0.8 eV below a gap of about 0.7 eV, with 2 holes between them for every 15 atoms."]}, "run_times": {"relaxation_and_ground_state": ["The learned potential PET-MAD, first guess at the structure, which DFT may not use (15 atoms): 13 s on 4 vCPUs (Intel Xeon).", "r²SCAN single point, 6 runs (15 atoms): from 12 s (100 k-points, light settings) to 29 s (100 k-points, spin-polarised, light settings) on 4 vCPUs (Intel Xeon), summing to 2.2 min.", "r²SCAN single point, 11 runs (spin-polarised): from 6 s (30 atoms, 50 k-points, light settings) to 2.0 min (60 atoms, 144 k-points) on 16 vCPUs, summing to 5.2 min.", "r²SCAN relaxation, 3 runs (spin-polarised): from 20 s (15 atoms, 240 k-points, 5 steps) to 3.3 min (60 atoms, 54 k-points, 10 steps) on 16 vCPUs (Intel Xeon), summing to 4.1 min.", "r²SCAN single point with band energies, 5 runs (15 atoms, 576 k-points, spin-polarised): from 12 s (bands at 17 k-points) to 34 s (bands at 396 k-points) on 16 vCPUs, summing to 1.8 min.", "r²SCAN single point with density of states (15 atoms, 100 k-points, 800-point k-mesh for the density of states, spin-polarised): 9 s on 16 vCPUs (AMD EPYC).", "r²SCAN+SOC single point with density of states (15 atoms, 100 k-points, 800-point k-mesh for the density of states): 32 s on 16 vCPUs (AMD EPYC).", "Together these used 3.3 vCPU-hours."]}}